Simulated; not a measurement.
{"formula": "AgMn(SeO4)2", "space_group": "C2/m", "property": "relaxed structure and formation energy", "method": {"name": "r²SCAN", "program": "dft", "known_error": "On oxides and halides in our tests, it missed measured formation enthalpies by 0.07 eV per atom and volumes by 1% on average. Its competing phases and elements may have used any of our builds. Put on one zero, their energies agreed within 0.13 meV per atom in nine of ten, but about one magnetic run in fifty ended in another state."}, "notes": ["A learned potential took the relaxation's first steps, and DFT finished it. No distortion of lower symmetry was looked for, except any that an order of spins or orbitals brings, so the crystal may be unstable against one.", "The hull is built from a list of measured and predicted phases of these elements, in the same method. Most of those were relaxed by a learned potential and then loosely by DFT, which in a few left the potential's cell as it was.", "In our tests the cohesive energies of 22 transition metals missed by 0.4 eV per atom on average, and a compound carries its elements' errors in proportion.", "A label such as O1 counts that element's sites, in the structure's order.", "Through its 6 O, Ag shares edges with 2 Mn, and corners with 6 Se. Through its 6 O, Mn shares edges with 2 Ag, and corners with 6 Se. Through its 4 O, Se shares corners with 3 Ag and 3 Mn.", "Our list of phases has no other structure of this formula, so none was compared.", "Its gap is called direct or indirect in the zone of the magnetic cell, which is twice as large as the crystal's primitive cell and folds its bands.", "r²SCAN can choose the wrong magnetic order, or give one to a crystal that really has none."], "caution": "Some of these results are doubtful; see the notes after them.", "values": {"formation_energy_eV_per_atom": -0.893, "energy_above_hull_meV_per_atom": 67, "cohesive_energy_eV_per_atom": 3.72, "band_gap_eV": 0.65, "gap_is_direct": false, "least_direct_gap_eV": 0.71, "density_g_per_cm3": 4.62, "volume_Å3_per_atom": 13.43, "magnetic_order": "antiferromagnetic", "kind_of_order_is_decided_in_this_method": true, "net_moment_μB_per_formula_unit": 0.0, "dimensions_of_bonding": 3, "is_polar": false, "nearest_neighbours_Å": {"Se–O": 1.61, "Mn–O": 1.87, "Ag–O": 2.39}, "neighbours": {"Ag": "6 O (2 at 2.39 and 4 at 2.57 Å)", "Mn": "6 O (2 at 1.87 and 4 at 2.08 Å) [MnO₆ octahedron, uneven bonds, angles 86 to 94°]", "Se": "4 O (1 at 1.61, 2 at 1.66 and 1 at 1.68 Å) [SeO₄ tetrahedron, angles 105 to 116°]", "O1": "1 Se at 1.68 Å and 1 Mn at 1.87 Å (Se–O–Mn 134°)", "O2": "1 Se at 1.61 Å and 1 Ag at 2.39 Å (Se–O–Ag 132°)", "O3": "1 Se at 1.66 Å, 1 Mn at 2.08 Å (Se–O–Mn 133°) and 1 Ag at 2.57 Å"}, "shortest_distances_of_other_pairs_Å": {"Ag–Mn": 3.64}, "lowest_mixture_of_other_formulas": [{"formula": "Mn(SeO3)2", "space_group": "P2_1/c", "share_of_atoms": 0.562, "formation_energy_eV_per_atom": -1.199, "structure_is_from": "the Materials Project"}, {"formula": "Ag2SeO4", "space_group": "Fddd", "share_of_atoms": 0.292, "formation_energy_eV_per_atom": -0.54, "structure_is_from": "the Materials Project"}, {"formula": "O2", "space_group": "C2/m", "share_of_atoms": 0.083, "formation_energy_eV_per_atom": -0.028, "structure_is_from": "the Materials Project"}, {"formula": "MnO2", "space_group": "P4_2/mnm", "share_of_atoms": 0.062, "formation_energy_eV_per_atom": -2.008, "structure_is_from": "the Materials Project"}], "energy_above_that_mixture_meV_per_atom": 67}, "structure": {"cell": {"a": 7.993, "b": 5.551, "c": 7.284, "beta": 93.92}, "sites": [["Ag", "2a", 0, 0, 0], ["Mn", "2c", 0, 0, 0.5], ["Se", "4i", 0.3682, 0, 0.7259], ["O", "4i", 0.2342, 0, 0.5383], ["O", "4i", 0.2853, 0, 0.9217], ["O", "8j", 0.0136, 0.2566, 0.2935]], "relaxed_in": "r²SCAN", "before_relaxation": {"source": "a calculated one, made by putting other elements into a structure from the Materials Project or the Crystallography Open Database and relaxing it with the learned potential PET-OMat", "space_group": "C2/m", "cell": {"a": 8.264, "b": 5.655, "c": 7.449, "beta": 90.4}, "sites": [["Ag", "2a", 0, 0, 0], ["Mn", "2c", 0, 0, 0.5], ["Se", "4i", 0.354, 0, 0.7244], ["O", "4i", 0.2317, 0, 0.5399], ["O", "4i", 0.2637, 0, 0.9211], ["O", "8j", 0.0289, 0.2556, 0.2922]]}}, "notes_on_the_results": {"notes": ["The formation energy is relative to fcc Ag, antiferromagnetic δ-Mn (lower in r²SCAN than its usual form), trigonal Se and O₂ molecules.", "Without a U, the gap in r²SCAN of a compound with moments on an open d shell can be several times too narrow."]}, "run_times": {"relaxation_and_ground_state": ["The learned potential PET-OMat, first guess at the structure, which DFT may not use (12 atoms): 10 s on 4 vCPUs (AMD EPYC).", "r²SCAN single point, 3 runs (12 atoms, spin-polarised): from 7 s (48 k-points) to 18 s (240 k-points) on 4 vCPUs (AMD EPYC), summing to 38 s.", "r²SCAN single point, 7 runs (spin-polarised): from 10 s (24 atoms, 64 k-points, light settings) to 32 s (24 atoms, 128 k-points) on 16 vCPUs, summing to 1.9 min.", "r²SCAN relaxation (12 atoms, 240 k-points, spin-polarised, 9 steps): 5 s on one H100 GPU.", "r²SCAN single point with band energies, 3 runs (24 atoms, 128 k-points, spin-polarised): from 34 s (bands at 15 k-points) to 69 s (bands at 216 k-points) on 16 vCPUs (AMD EPYC), summing to 2.5 min.", "Together these used 74 vCPU-minutes and 5 s of an H100."]}}